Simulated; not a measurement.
{"series": "the reactions of one O vacancy (at O190, a vacancy of O) in a stack of amorphous La₂O₃ on amorphous HfO₂, by the reagent", "what_changes": "the reagent", "about": "These values are gathered from the members' own records, and the series may have further members that aren't given here. A pair of members is compared in the methods that have both. The methods disagree on it if two put it in opposite orders, each by more than any stated margin, and it's otherwise too close to tell if one is within that margin. Signs are counted likewise. A percentage is null where the mean size is within the margin. Agreement between methods doesn't show that they're right.", "quantities": [{"quantity": "the reverse barrier, in eV", "methods_and_checks": [{"for": ["H that leaves"], "about": "Plane-wave PAW DFT, with waves that fade out about a cutoff of 510 eV and end at 561, the one k-point (¼, ¼, ¼) and 0.01 eV of Gaussian smearing. A learned potential proposed each route, and r²SCAN and HSE06 each relaxed its ends and its elastic band, unless a member's note says otherwise. The other hybrids are single points on HSE06's path, and the other functionals on r²SCAN's. Each member has its own lowest route, so the partner atoms can differ, as well as what the series changes. A route has a start and an end. Each is this route's own local minimum, with the reactants or the products side by side, and their lowest form can lie well under it. Against 10 measured activation energies of H₂'s reaction with dangling bonds and of the H's loss, with zero-point terms, HSE06 was 0.35 eV off on average (16% of their size). That missed our marks, but beat predicting no change between like cases. The others' mean misses were: HISS 0.36 eV (17%), r²SCAN 0.39 eV (18%). At the Si and Ge of a channel, its barriers counted from H₂ in the gas were on average 0.33 eV too low (21%), and its energies to free an H atom 0.48 eV too high (18%). Some of the measured barriers count from H₂ dissolved in the oxide, which could move that first error by 0.1 eV (6%) either way. Those are all in Si, SiGe, SiC or SiO₂, and no other material's, passivant's or step's energy was checked."}, {"for": ["H₂"], "about": "Plane-wave PAW DFT, with waves that fade out about a cutoff of 510 eV and end at 561, the one k-point (¼, ¼, ¼) and 0.01 eV of Gaussian smearing. A learned potential proposed each route, and r²SCAN and HSE06 each relaxed its ends and its elastic band, unless a member's note says otherwise. The other hybrids are single points on HSE06's path, and the other functionals on r²SCAN's. Each member has its own lowest route, so the partner atoms can differ, as well as what the series changes. A route has a start and an end. Each is this route's own local minimum, with the reactants or the products side by side, and their lowest form can lie well under it. A site alone was relaxed once from the clean stack's structure, with no search for lower forms. Against 10 measured activation energies of H₂'s reaction with dangling bonds and of the H's loss, with zero-point terms, HSE06 was 0.35 eV off on average (16% of their size). That missed our marks, but beat predicting no change between like cases. The others' mean misses were: HISS 0.36 eV (17%), r²SCAN 0.39 eV (18%). At the Si and Ge of a channel, its barriers counted from H₂ in the gas were on average 0.33 eV too low (21%), and its energies to free an H atom 0.48 eV too high (18%). Some of the measured barriers count from H₂ dissolved in the oxide, which could move that first error by 0.1 eV (6%) either way. Those are all in Si, SiGe, SiC or SiO₂, and no other material's, passivant's or step's energy was checked."}], "members": [{"member": "H that leaves", "note": "The step is H in the O vacancy → the vacancy + H on a nearby anion, in a cell of charge +1. In HSE06 the program warned that the band's barrier is doubtful. In HSE06 no point of the path is higher than its end, which stands for the top. In r²SCAN the end lies under 0.03 eV below the top, and so is hardly a minimum.", "HSE06": 0.0, "HISS": 0.0, "r²SCAN": 0.0}, {"member": "H₂", "note": "The step is the O vacancy + H₂ → 2 H on its cations. In HSE06 and r²SCAN an atom over 5 Å away moves by over 0.4 Å between the ends, so the energies may include a change in the stack itself. The two paths differ in whether La3–O166, La27–O207 and La15–O71 change, so some of the functionals' spread may come from that.", "HSE06": 3.52, "HISS": 3.75, "r²SCAN": 3.41, "r²SCAN+rVV10": 3.39, "RPBE": 3.2}], "agreement": {"margin": 0.05, "all methods": {"on_each_member's_sign": {"agree": 1, "disagree": 0, "too_close_to_tell": 1}, "on_each_pair's_order": {"agree": 1, "disagree": 0}}, "HISS against HSE06": {"on_each_member's_sign": {"agree": 1, "disagree": 0, "too_close_to_tell": 1}, "on_each_pair's_order": {"agree": 1, "disagree": 0}, "mean_difference": 0.115, "mean_absolute_difference_as_percent_of_the_mean_size": 6.5, "mean_absolute_difference_in_changes_between_members_as_percent_of_their_mean_size": 6.5}, "r²SCAN against HSE06": {"on_each_member's_sign": {"agree": 1, "disagree": 0, "too_close_to_tell": 1}, "on_each_pair's_order": {"agree": 1, "disagree": 0}, "mean_difference": -0.055, "mean_absolute_difference_as_percent_of_the_mean_size": 3.1, "mean_absolute_difference_in_changes_between_members_as_percent_of_their_mean_size": 3.1}}}]}